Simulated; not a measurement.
{"material": "amorphous Sn₇₇Zn₁₃W₁₀ oxide", "nominal_atomic_percent": {"O": 66.33, "Sn": 25.93, "W": 3.37, "Zn": 4.38}, "how_its_cells_were_made": "The learned potential PET-MAD-S 1.6 cooled 6 melts of about 100 atoms (starting temperature 3100 to 3500 K) at 68 to 77 K/ps, with its pressure corrected to DFT's, to 45% of their starting temperature, and then to 300 K in a few ps. VASP, in r²SCAN+rVV10 without spin, then relaxed each glass's atoms and volume at 0 K. Springs kept the hot anions from pairing. So fast a quench leaves more disorder than a real glass has, and the composition may really crystallise or unmix.", "cells": 6, "density": {"method": "The volume that VASP's r²SCAN+rVV10 gave after the learned potential's quench.", "known_error": "It was 4% from the measured density (root mean square) in 45 oxide glasses and dense films.", "g_per_cm3": 6.45}, "thermal_conductivity": {"method": "Calculated by the harmonic theory of Allen and Feldman, in r²SCAN+rVV10 without spin, by our plane-wave PAW DFT code. That relaxed each cell's atoms again at its volume, to 0.003 eV/Å, and found its force constants by perturbation theory, at 500 eV and Γ. They were interpolated to 4×4×4 wavevectors, with the long-ranged forces of the Born charges. A mode's diffusivity sums its couplings to the others by the heat flux, and we gave that sum's delta function a Gaussian's standard deviation of 1.1 meV, which is four spacings of the lower half of the modes. The modes have Bose–Einstein statistics, and the structure is frozen at every temperature. Anharmonicity, the long free paths of sound waves, any electrons' heat and a film's interfaces are left out.", "known_error": "It usually reads low, and it failed its check on films. For about 55 bulk oxide glasses at room temperature, it gave a median 0.8 of the measured value, and 0.65 to 1.1 for eight in ten. About a quarter of those were measured as diffusivities, which we multiplied by our own heat capacities. For 19 oxide and nitride films the median was 0.8 too, but that range was 0.5 to 1.6, and it predicted the changes between one laboratory's films no better than assuming none. In–Zn and In–Ga–Zn oxides read 0.45 to 0.75, and no oxide of Hf or Zr could be checked. Other temperatures are nearly unchecked, and the cold values can be much lower still, as Si₃N₄'s was at 100 K.", "numerical_tests": "In tests on three to fourteen oxide cells each, other k-points, a higher cutoff or HSE06 moved the value at 300 K by under 2%. Twice the atoms moved Al₂O₃'s by 2%, and SiO₂'s by −1 ± 8%. VASP's force constants, with our own sum, agreed within 3% in two cells.", "at_300_k_w_per_m_k": 0.726, "its_standard_error_over_the_cells": 0.02, "by_cell_at_300_k_w_per_m_k": {"1": 0.679, "2": 0.708, "3": 0.785, "4": 0.677, "5": 0.75, "6": 0.759}, "thermal_diffusivity_at_300_k_mm2_per_s": 0.303, "by_temperature_w_per_m_k": {"100 K": 0.398, "150 K": 0.528, "200 K": 0.618, "250 K": 0.681, "300 K": 0.726, "400 K": 0.783, "500 K": 0.814, "600 K": 0.833}}, "minimum_thermal_conductivity": {"method": "Cahill and Pohl's formula, for comparison, with the speeds of sound from Voigt's averages of VASP's r²SCAN+rVV10 elastic constants. For those a learned potential proposed how the ions follow a strain.", "known_error": "For about 75 oxides and nitrides, the value at 300 K was a median 1.0 times the measured one, and 0.7 to 1.6 for eight in ten. Such cells' Young's moduli average about a fifth under the measured ones, so the speeds are probably a tenth low.", "longitudinal_and_transverse_speeds_km_per_s": [4.86, 2.54], "at_300_k_w_per_m_k": 0.9, "at_high_temperature_w_per_m_k": 1.0}, "thermodynamics": {"method": "Our harmonic sums over the same r²SCAN+rVV10 modes of our DFT code, at constant volume.", "known_error": "They weren't checked against measurements. They leave out anharmonicity, expansion, the glass transition and the configurational entropy.", "heat_capacity_j_per_g_k": {"100 K": 0.159, "150 K": 0.235, "200 K": 0.294, "250 K": 0.339, "300 K": 0.372, "400 K": 0.415, "500 K": 0.439, "600 K": 0.454}, "vibrational_entropy_at_300_k_j_per_k_and_mole_of_atoms": 20.2, "zero_point_energy_mev_per_atom": 68.9}, "vibrations": {"method": "Our sums over the same harmonic r²SCAN+rVV10 modes and Allen–Feldman diffusivities of our DFT code, with the cells pooled. A participation ratio is 1 where all atoms share a mode's energy equally.", "known_error": "They weren't checked against measurements. In four cells of various glasses, VASP's wavenumbers agreed within about 5 cm⁻¹ (root mean square). So small a cell describes the lowest band poorly, and overstates a localised mode's participation ratio.", "columns": ["per cent of the modes", "their mean diffusivity in mm²/s", "per cent of the conductivity at 300 K", "their mean participation ratio at Γ", "per cent of the infrared intensity at Γ, by the Born charges of every cell"], "by_wavenumber_per_cm": {"0 to 100": [9.6, 0.538, 22.5, 0.26, 1.0], "100 to 200": [19.6, 0.383, 31.6, 0.34, 5.6], "200 to 300": [17.0, 0.274, 18.3, 0.38, 13.1], "300 to 400": [12.3, 0.191, 8.3, 0.3, 14.4], "400 to 500": [12.0, 0.209, 7.6, 0.25, 19.7], "500 to 600": [10.4, 0.227, 6.0, 0.21, 18.2], "600 to 700": [9.2, 0.209, 4.0, 0.18, 13.0], "700 to 800": [6.5, 0.137, 1.5, 0.12, 7.9], "800 to 900": [2.2, 0.101, 0.3, 0.05, 5.2], "900 to 1000": [1.1, 0.033, 0.0, 0.03, 1.6], "1000 to 1100": [0.3, 0.003, 0.0, 0.02, 0.3]}}, "dielectric_response": {"method": "Perturbation theory in r²SCAN+rVV10 by our DFT code, on a shifted 2×2×2 mesh, with the ions' part from the harmonic modes at Γ. One soft mode can dominate that part in a cell, so these are medians over every cell.", "known_error": "These weren't themselves checked against measurements. In 356 oxide cells both constants were a median 2% above those of a method in VASP, whose static constant erred by about 25% against measured oxides. That one was 1.6 to 1.8 times too high for five of nine films with much La or Zr, and only 0.4 to 0.6 of the four highest measured constants, those of Nb₂O₅, SrTa₂O₆, LaLuO₃ and a bismuth borate.", "electronic_dielectric_constant": 4.24, "static_dielectric_constant": 14.5, "mean_born_charges_e": {"O": -2.05, "Sn": 4.17, "W": 5.33, "Zn": 2.33}}, "run_times": ["r²SCAN+rVV10 relaxation, perturbation theory with a field and Allen–Feldman sums in our DFT code, 6 runs (98 to 102 atoms): 608 to 939 s each on 16 vCPUs (AMD EPYC)."]}